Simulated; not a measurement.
{"conductor": "CoSi2 (fluorite)", "boundary": "Σ3 (22-1)/(001)[1-10] asymmetric tilt boundary", "disorientation_deg": 60.0, "series": ["The resistance of grain boundaries in CoSi2 (fluorite): the misorientation of the (111) twin, on other planes through [1-10]", "The resistance of the Σ3 (22-1)/(001)[1-10] asymmetric tilt boundary in cubic conductors"], "method": "Landauer transmission at zero bias between two semi-infinite perfect crystals, from plane-wave PAW DFT in our DFT code, in r²SCAN, PBEsol and LAK (the meta-GGA of Lebeda, Aschebrock and Kümmel), all on one structure. The junction's potential comes from a slab of 172 atoms, with about 15 Å or more of each crystal, k-points that span 38 Å or more, a Gaussian smearing of 0.1 eV and no search for lower electronic states. The program then solved that slab again with Fermi–Dirac occupations at 300 K, on k-points that it chose for an error of 1% in the resistance (150 inequivalent ones in r²SCAN, where the table of runs counts the first run's). Each crystal's potential comes from a bulk run of its own. The plane waves fade out smoothly around 510 eV in r²SCAN, 390 eV in PBEsol and 570 eV in LAK. The conductance per area, G, is averaged over the electrons' energies at 300 K, with the atoms at rest, and is summed over 446 inequivalent k-points in r²SCAN, which the program refined. With G₁ and G₂ the perfect crystals' ballistic conductances, the specific resistance is 1/G − (1/G₁ + 1/G₂)/2, a formula that takes the arriving electrons' directions to be randomised. 1 fΩ m² is 10⁻¹⁵ Ω m².", "structure_found_by": "The clean boundary is flat, ordered and at 0 K. 3,896 trials on interatomic potentials, ranked by the learned potential PET-MAD, proposed its forms, at the crystal's own composition. r²SCAN relaxed the best in a periodic bicrystal, whose boundaries are about 15 Å apart, and this is the lowest that ended soundly, or the simplest that ties with it. It was then set between two perfect crystals at r²SCAN's lattice, which were held at the offset of that bicrystal's grains, and r²SCAN relaxed the 21 Å between them again, in a slab with about 7 Å or more of each.", "tests": "On 15 ordered grain boundaries in 11 conductors, 25 Å of each crystal in the slab changed the resistance by at most 0.5%. Relaxing a region about 10 Å thicker around each of those boundaries changed its resistance by at most 2%. As a second code, SIESTA with TBtrans repeated 200 of our smaller ordered boundaries in PBEsol, on the same structures and by the same formula. Of those, 95 had a guest, and 183 were drawn at random. It gave no result on 2 more. Our DFT code's whole resistance differed from SIESTA's by a median 1.3%, and by at most 20%.", "lab_check": "We found no usable measurement of the resistance of a boundary or fault in such a compound. On elemental metals' clean boundaries this method missed its lab check, as in earlier studies, since real polycrystals resisted up to several times as much.", "doubts": ["Some of these results are doubtful; see the notes after them."], "results": {"r²SCAN": {"specific_resistance_fOhm_m2": 2.74, "conductance_per_fOhm_m2": 0.251, "perfect_crystal's_ballistic_conductance_per_fOhm_m2": {"lower grain": 0.812, "upper grain": 0.79}, "percent_of_channels_reflected": {"lower grain": 69.1, "upper grain": 68.2}, "percent_that_must_reflect_for_want_of_a_channel_at_the_same_wavevector_of_this_cell": {"lower grain": 10.0, "upper grain": 8.0}, "program's_estimate_of_the_k_sum's_error_in_the_conductance_percent": 0.5}, "PBEsol": {"specific_resistance_fOhm_m2": 2.54, "conductance_per_fOhm_m2": 0.2651, "perfect_crystal's_ballistic_conductance_per_fOhm_m2": {"lower grain": 0.819, "upper grain": 0.802}, "percent_of_channels_reflected": {"lower grain": 67.6, "upper grain": 66.9}, "percent_that_must_reflect_for_want_of_a_channel_at_the_same_wavevector_of_this_cell": {"lower grain": 10.0, "upper grain": 8.0}, "program's_estimate_of_the_k_sum's_error_in_the_conductance_percent": 0.6}, "LAK": {"specific_resistance_fOhm_m2": 2.91, "conductance_per_fOhm_m2": 0.2398, "perfect_crystal's_ballistic_conductance_per_fOhm_m2": {"lower grain": 0.806, "upper grain": 0.781}, "percent_of_channels_reflected": {"lower grain": 70.3, "upper grain": 69.3}, "percent_that_must_reflect_for_want_of_a_channel_at_the_same_wavevector_of_this_cell": {"lower grain": 10.0, "upper grain": 7.0}, "program's_estimate_of_the_k_sum's_error_in_the_conductance_percent": 0.5}}, "range_across_methods_as_percent_of_their_mean": 13.6, "resistivity_that_one_such_boundary_across_a_line_every_10_nm_would_add_uOhm_cm": {"r²SCAN": 27.4, "PBEsol": 25.4, "LAK": 29.1}, "copper_calculated_likewise": {"boundary": "Σ5 (210)[001] symmetric tilt boundary", "specific_resistance_fOhm_m2": {"r²SCAN": 0.142, "PBEsol": 0.14, "LAK": 0.146}, "this_boundary's_over_that": {"r²SCAN": 19, "PBEsol": 18, "LAK": 20}}, "the_boundary": {"about": "In r²SCAN, for the clean boundary in the periodic bicrystal. A bond joins unlike atoms within 2.88 Å. An atom is disturbed if its neighbours lie, as a root mean square, over a tenth of the shortest bond from their places in either grain.", "lattice_constants_A": [5.316, 5.316, 5.316], "energy_J_m2": 0.881, "excess_volume_A3_per_A2": 0.11, "repeat's_area_A2": 42.4, "the_boundary's_plane_is": "no mirror or glide plane", "disturbed_atoms_per_nm2": 59.0, "net_bonds_missing_per_nm2": 4.7, "shortest_distances_A": {"bicrystal": {"Co–Co": 2.63, "Co–Si": 2.15, "Si–Si": 2.53}, "bulk": {"Co–Co": 3.76, "Co–Si": 2.3, "Si–Si": 2.66}}}, "its_electrons": {"method": "r²SCAN", "percent_reflected_at_0.15_eV_below_the_Fermi_level_at_it_and_0.15_eV_above": [69, 69, 68], "least_and_most_Bader_charge_e": {"between_the_crystals": {"Si": [0.36, 0.66], "Co": [-1.25, -0.58]}, "in_the_lower_crystal": {"Co": -1.16, "Si": 0.58}}}, "structure": {"repeat_in_the_plane_A": [[3.7587, 0.0, 0.0], [0.0, 11.276, 0.0]], "lower_crystal": {"fills_the_heights_below_A": 4.378, "vectors_A": [[-3.7587, 0.0, 0.0], [0.0, -11.276, 0.0], [1.8793, -3.1322, 0.8859]], "atoms_A": [["Co", 1.879, 5.638, 7.7], ["Si", 1.879, 3.759, 9.029], ["Si", 1.879, 0.0, 11.686]]}, "atoms_between_A": [["Si", 1.879, 2.502, 4.603], ["Si", 0.0, 8.142, 4.604], ["Co", 0.0, 3.759, 5.036], ["Si", 0.0, 10.633, 5.492], ["Si", 1.879, 5.013, 5.486], ["Co", 1.879, 0.609, 5.923], ["Si", 1.879, 7.509, 6.375], ["Si", 0.0, 1.864, 6.342], ["Co", 0.0, 8.76, 6.831], ["Si", 0.0, 4.386, 7.24], ["Si", 1.879, 10.019, 7.272], ["Co", 1.879, 5.636, 7.711], ["Si", 1.879, 1.224, 8.137], ["Si", 0.0, 6.891, 8.167], ["Co", 0.0, 2.487, 8.541], ["Si", 1.879, 3.75, 8.998], ["Si", 0.0, 9.376, 9.042], ["Co", 1.879, 10.633, 9.511], ["Si", 0.0, 0.615, 9.916], ["Si", 1.879, 6.249, 9.908], ["Co", 0.0, 7.506, 10.429], ["Si", 0.0, 3.089, 10.674], ["Si", 1.879, 8.766, 10.808], ["Co", 1.879, 4.347, 11.232], ["Si", 0.0, 5.61, 11.609], ["Si", 1.879, 11.2, 11.716], ["Co", 0.0, 1.244, 12.191], ["Si", 1.879, 2.421, 12.306], ["Si", 0.0, 8.09, 12.588], ["Co", 0.0, 3.762, 13.022], ["Co", 1.879, 9.296, 13.135], ["Si", 0.0, 10.661, 13.52], ["Si", 0.0, 5.653, 14.302], ["Si", 1.879, 7.504, 14.331], ["Si", 0.0, 1.87, 14.426], ["Si", 1.879, 3.785, 14.477], ["Si", 1.879, 9.97, 15.276], ["Co", 1.879, 5.785, 15.615], ["Co", 0.0, 11.226, 15.806], ["Co", 1.879, 1.937, 15.814], ["Si", 1.879, 7.628, 17.012], ["Si", 0.0, 5.72, 17.038], ["Si", 1.879, 3.891, 17.073], ["Si", 0.0, 2.066, 17.155], ["Si", 0.0, 9.478, 17.175], ["Si", 1.879, 0.327, 17.309], ["Co", 0.0, 7.643, 18.304], ["Co", 0.0, 3.911, 18.402], ["Co", 0.0, 0.076, 18.433], ["Si", 1.879, 7.626, 19.727], ["Si", 0.0, 5.781, 19.729], ["Si", 1.879, 3.878, 19.757], ["Si", 0.0, 2.015, 19.769], ["Si", 0.0, 9.48, 19.791], ["Si", 1.879, 0.113, 19.833], ["Co", 1.879, 5.774, 21.06], ["Co", 1.879, 9.492, 21.086], ["Co", 1.879, 1.997, 21.096], ["Si", 0.0, 5.753, 22.408], ["Si", 1.879, 3.89, 22.41], ["Si", 0.0, 2.001, 22.427], ["Si", 1.879, 0.108, 22.436], ["Si", 1.879, 7.627, 22.427], ["Si", 0.0, 9.504, 22.431], ["Co", 0.0, 3.88, 23.742], ["Co", 0.0, 7.625, 23.749], ["Co", 0.0, 0.113, 23.745], ["Si", 1.879, 0.116, 25.075], ["Si", 1.879, 3.873, 25.069], ["Si", 1.879, 7.63, 25.074], ["Si", 0.0, 1.997, 25.068], ["Si", 0.0, 5.75, 25.074], ["Si", 0.0, 9.509, 25.074]], "upper_crystal": {"fills_the_heights_above_A": 25.745, "vectors_A": [[3.7587, 0.0, 0.0], [0.0, 3.7587, 0.0], [-1.8793, -1.8793, 2.6578]], "atoms_A": [["Co", 0.0, 7.632, 18.437], ["Si", 0.0, 5.753, 19.765], ["Si", 0.0, 1.994, 22.423]]}}, "notes_on_the_results": {"doubts": ["Few or none of the search's random starts led straight to this form, so a lower one may well exist.", "In the transmission's longer slab r²SCAN leaves a force of 0.12 eV/Å on a relaxed atom."]}, "run_times": ["r²SCAN relaxation between two leads, in our DFT code (118 atoms): 11 s on one H200.", "r²SCAN transmission in our DFT code (172 atoms): 295 s on one H200.", "PBEsol transmission in our DFT code (172 atoms): 206 s on one H200.", "LAK transmission in our DFT code (172 atoms): 359 s on one H200."]}